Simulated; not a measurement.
{"formula": "PdGeS3", "space_group": "Cmc2_1", "property": "Bader charges", "method": {"name": "r²SCAN+rVV10, with Bader's analysis of the density", "program": "our DFT code", "known_error": "In our tests on over 100 crystals, our DFT code's and VASP's mean charges of an element differed by 0.01 e in the median, and by about 0.3 e at most, in perchlorates, where our DFT code's match a calculation with all the electrons."}, "notes": ["Sites are numbered by element in the order of the structure's list, and are given only where an element's atoms differ by 0.05 e or more.", "A Bader charge is not an oxidation state: in a salt it's usually smaller, and in an alloy it also counts how the atoms share the space.", "Our own script averages the atoms' charges, and gives any maximum of the density on a bond between two like atoms of a non-metal or metalloid to those atoms."], "caution": "The crystal's structure or ground state is in some doubt; see the notes after the results.", "values": {"mean_charges_e": {"Pd": 0.42, "Ge": 1.35, "S": -0.59}, "charges_of_unlike_sites_e": {"S1": -0.7, "S2": -0.56, "S3": -0.52}, "mean_basin_volumes_Å3": {"Pd": 17.4, "Ge": 13.3, "S": 25.5}}, "structure": {"cell": {"a": 3.45, "b": 20.711, "c": 6.006}, "sites": [["Pd", "4a", 0, 0.172, 0], ["Ge", "4a", 0, 0.3865, 0.0457], ["S", "4a", 0, 0.0495, 0.6298], ["S", "4a", 0, 0.2942, 0.2492], ["S", "4a", 0, 0.3827, 0.6731]], "relaxed_in": "r²SCAN+rVV10", "starting_structure": "a calculated one from the Alexandria database"}, "ground_state": {"method": "r²SCAN+rVV10", "program": "our DFT code", "energy_above_hull_meV_per_atom": 75, "magnetic_order": "none"}, "notes_on_the_results": {"notes": ["The remaining notes are on the crystal's structure and ground state.", "The crystal lies 75 meV per atom above another structure of this formula, one from the Materials Project in space group C2/m.", "At its size, the gap in r²SCAN+rVV10 is typically 20 to 40% too narrow, by our tests, and can be under half the real one."]}, "run_times": {"this_property": ["Our DFT code, r²SCAN+rVV10 single point with Bader charges (10 atoms, 240 k-points): 36 s on 4 vCPUs (AMD EPYC)."]}}